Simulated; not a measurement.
{"series": "SiCl2N(C(CH3)(NCH(CH3)2))(CH(CH3)2)* → iPr-amd* + SiCl2* (iPr-amd is N,N'-diisopropylacetamidinate, C8H17N2), on the clean faces of conductors", "what_changes": "the face", "about": "These values are gathered from the members' own records, and the series may have further members that aren't given here. A pair of members is compared in the methods that have both. The methods disagree on it if two put it in opposite orders, each by more than any stated margin, and it's otherwise too close to tell if one is within that margin. Signs are counted likewise. A percentage is null where the mean size is within the margin. Agreement between methods doesn't show that they're right.", "quantities": [{"quantity": "the reaction's energy, in eV", "methods_and_checks": ["Plane-wave PAW DFT. rev-vdW-DF2 made the structures and vibrations, from starts that learned potentials proposed, and r²SCAN+rVV10, optB88-vdW and RPBE are single points on those structures. optB88-vdW is close kin to rev-vdW-DF2, so their agreement shows little, and RPBE has no dispersion, so it binds large fragments too weakly. A star marks what is adsorbed. Each fragment is alone in its cell on a clean face, where a film that grows is crowded and rough. Energies are electronic, with no zero-point energy unless they say so. Against 9 binding energies of H, O and small molecules on Ru, Rh and Ir, derived from measurements, the mean absolute error was 0.33 eV (29% of the mean size) in rev-vdW-DF2, 0.49 (43%) in r²SCAN+rVV10, 0.33 (29%) in optB88-vdW and 0.29 (25%) in RPBE. In rev-vdW-DF2, all of them were too strong. RPBE's error is mostly that of NH₃ and two alkanes, which it binds too weakly or not at all. In rev-vdW-DF2, 7 differences between them of over 0.2 eV (0.61 on average) were 25% off, and 100% had the right sign. So rev-vdW-DF2 missed our pass mark (0.2 eV and 25%, with differences under 50% off and 85% right in sign). Trends between faces are barely tested. No measured case had a halogen, a precursor or a large ligand, or was on Mo or a compound."], "members": [{"member": "CoSi(100)", "rev-vdW-DF2": -0.15, "r²SCAN+rVV10": -0.25, "optB88-vdW": -0.03}, {"member": "CoSi₂(110)", "rev-vdW-DF2": -0.36, "r²SCAN+rVV10": -0.3, "optB88-vdW": -0.39}, {"member": "CoSi₂(111)", "rev-vdW-DF2": 0.08, "r²SCAN+rVV10": -0.15, "optB88-vdW": 0.19}, {"member": "NiSi(010)", "rev-vdW-DF2": -0.79, "r²SCAN+rVV10": -0.93, "optB88-vdW": -0.75}, {"member": "NiSi(111)", "rev-vdW-DF2": -0.57, "r²SCAN+rVV10": -0.7, "optB88-vdW": -0.55}, {"member": "NiSi₂(111)", "rev-vdW-DF2": -0.1, "r²SCAN+rVV10": -0.03, "optB88-vdW": -0.06}, {"member": "δ-Ni₂Si(100)", "rev-vdW-DF2": -0.16, "r²SCAN+rVV10": -0.2, "optB88-vdW": -0.06}]}, {"quantity": "the barrier, as the rise from the reactants to the highest of them, the top and the products, in eV"}]}